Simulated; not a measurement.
{"formula": "Sr3Bi2Se6", "space_group": "R-3m", "property": "phonon spectrum", "method": {"name": "harmonic phonons by finite displacements in r²SCAN+rVV10", "program": "The DFT code for the forces and phonopy 4.13 for the interpolation, with our own scripts for the force constants and sums", "known_error": "In our tests of r²SCAN on insulators without moments, the highest optical frequency at Γ, without any longitudinal shift, was typically 1.3% from the measured one (91 crystals) and the entropy at 298 K 1.2% (62), with nine in ten within about 6 and 4%, but one soft polar mode was 30% too low."}, "notes": ["The force constants are from frozen waves at 4 distinct wavevectors, on a superlattice that is at least 8 Å across.", "The LO–TO splitting is from Born charges and ε∞ found by perturbation theory with r²SCAN.", "The optical frequencies at Γ are without the shift of the longitudinal modes.", "The sums over the modes are given whether or not the crystal survives to each temperature, and leave out anharmonicity and thermal expansion.", "An instability between the calculated wavevectors could be missed, as could a weak one to a uniform strain.", "The Debye temperature is that of a Debye spectrum with the same mean frequency, and can lie far from the usual one, which rests on the sound waves.", "The dispersion's lines are in the reciprocal axes of the conventional cell, and run from Γ up to the wave that doubles the primitive cell. A point with * is interpolated, which is least sure for the lowest branches, and can make a real mode imaginary. At ζ = 0 the longitudinal modes have their shift for that direction. On a superlattice under 10 Å across, a low mode with * can be off by half or more, as one was in our test of HfVGe.", "Wavevectors q are in the reciprocal axes of the conventional cell.", "The vibrations are calculated without spin–orbit coupling, which can shift them with such heavy atoms.", "The remaining notes are on the crystal's structure and ground state.", "The ground state's two gaps alone don't show whether spin–orbit coupling has inverted the bands.", "Without spin–orbit coupling, the gap in r²SCAN+rVV10 of a compound of Pb, Bi or Po can be far wider than the real one, as it is in PbTe and Bi₂Te₃.", "With spin–orbit coupling a gap in r²SCAN+rVV10 is usually too narrow, unless the bands are inverted, so it needn't be nearer the real one than the gap without."], "caution": "Some of these results are doubtful; see the notes after them.", "values": {"has_imaginary_modes": false, "highest_frequency_cm-1": 214, "optical_frequencies_at_gamma_cm-1": [23, 23, 36, 36, 39, 59, 59, 64, 82, 82, 104, 110, 110, 114, 114, 133, 133, 135, 137, 137, 144, 144, 146, 146, 156, 157, 171, 171, 195, 203], "highest_longitudinal_frequency_at_gamma_cm-1": 214, "frequencies_at_zone_boundary_cm-1": {"q = (0, 0, 3/2)": [14, 14, 19, 19, 19, 30, 36, 36, 57, 57, 67, 84, 84, 103, 105, 105, 119, 119, 130, 130, 138, 140, 140, 142, 142, 147, 147, 156, 169, 170, 190, 203, 213], "q = (1/2, 0, 1/2)": [45, 46, 50, 51, 63, 64, 70, 73, 86, 87, 89, 97, 110, 110, 111, 116, 117, 122, 123, 125, 128, 134, 145, 145, 146, 152, 152, 155, 156, 160, 162, 165, 171], "q = (0, 1/2, 1)": [45, 46, 50, 50, 64, 66, 69, 70, 86, 90, 90, 97, 104, 111, 115, 117, 117, 122, 122, 125, 125, 135, 144, 145, 146, 152, 153, 154, 156, 160, 162, 165, 171]}, "dispersion_cm-1": {"(ζ, 0, 0)": {"ζ = 0": [0, 0, 0, 23, 23, 36, 39, 43, 59, 59, 64, 82, 91, 104, 110, 110, 114, 130, 133, 133, 135, 137, 139, 144, 144, 146, 156, 157, 171, 171, 188, 195, 203], "ζ = 3/4*": [38, 39, 39, 44, 55, 58, 62, 69, 73, 85, 86, 96, 102, 113, 113, 115, 123, 125, 128, 132, 134, 139, 142, 142, 145, 151, 151, 154, 155, 159, 167, 171, 184], "ζ = 3/2": [45, 46, 50, 50, 64, 66, 69, 70, 86, 90, 90, 97, 104, 111, 115, 117, 117, 122, 122, 125, 125, 135, 144, 145, 146, 152, 153, 154, 156, 160, 162, 165, 171]}, "(ζ, ζ, 0)": {"ζ = 0": [0, 0, 0, 23, 23, 36, 39, 43, 59, 59, 64, 82, 91, 104, 110, 110, 114, 130, 133, 133, 135, 137, 139, 144, 144, 146, 156, 157, 171, 171, 188, 195, 203], "ζ = 1/3*": [47, 48, 48, 49, 76, 76, 82, 82, 93, 94, 94, 112, 112, 112, 112, 120, 120, 120, 128, 128, 129, 130, 134, 139, 139, 141, 141, 154, 154, 155, 162, 162, 164], "ζ = 1/2": [45, 46, 50, 50, 64, 66, 69, 70, 86, 90, 90, 97, 104, 111, 115, 117, 117, 122, 122, 125, 125, 135, 144, 145, 146, 152, 153, 154, 156, 160, 162, 165, 171]}, "(0, 0, ζ)": {"ζ = 0": [0, 0, 0, 23, 23, 36, 36, 39, 59, 59, 64, 82, 82, 104, 110, 110, 114, 114, 133, 133, 137, 137, 137, 144, 144, 146, 146, 156, 167, 171, 190, 203, 214], "ζ = 3/4*": [9, 9, 12, 22, 22, 35, 36, 36, 58, 58, 66, 83, 83, 103, 107, 107, 117, 117, 131, 131, 138, 138, 138, 143, 143, 147, 147, 156, 168, 171, 190, 203, 213], "ζ = 3/2": [14, 14, 19, 19, 19, 30, 36, 36, 57, 57, 67, 84, 84, 103, 105, 105, 119, 119, 130, 130, 138, 140, 140, 142, 142, 147, 147, 156, 169, 170, 190, 203, 213]}}, "density_of_states": {"bin_width_cm-1": 20, "percent_of_modes": [0, 3, 11, 10, 12, 14, 17, 22, 9, 1, 0]}, "mean_frequency_cm-1": 112, "mean_frequency_by_element_cm-1": {"Sr": 122, "Bi": 70, "Se": 122}, "debye_temperature_of_the_mean_frequency_K": 216, "widest_gap_cm-1": 0, "zero_point_energy_meV_per_atom": 20.9, "vibrational_free_energy_meV_per_atom": {"50 K": 20, "100 K": 13, "200 K": -14, "298 K": -53, "600 K": -216, "1000 K": -493}, "vibrational_entropy_J_per_K_mol_atoms": {"50 K": 6.8, "100 K": 17.9, "200 K": 33.2, "298 K": 42.7, "600 K": 59.9, "1000 K": 72.6}, "isochoric_heat_capacity_J_per_K_mol_atoms": {"50 K": 11.7, "100 K": 19.8, "200 K": 23.5, "298 K": 24.3, "600 K": 24.8, "1000 K": 24.9}, "isochoric_specific_heat_at_298_K_J_per_g_K": 0.231, "mean_on_site_force_constant_N_per_m": {"Sr": 83, "Bi": 80, "Se": 74}, "rms_displacement_along_one_axis_at_298_K_Å": {"Sr": 0.096, "Bi": 0.117, "Se": 0.101}, "rms_displacement_along_one_axis_at_0_K_Å": {"Sr": 0.042, "Bi": 0.038, "Se": 0.045}, "rms_displacement_by_axis_at_298_K_Å": {"Sr": {"c": 0.101, "perpendicular to c": 0.093}, "Bi": {"c": 0.122, "perpendicular to c": 0.114}, "Se": {"c": 0.105, "perpendicular to c": 0.099}}}, "structure": {"cell": {"a": 4.297, "c": 61.436}, "sites": [["Sr", "3a", 0, 0, 0], ["Sr", "6c", 0, 0, 0.2734], ["Bi", "6c", 0, 0, 0.4541], ["Se", "6c", 0, 0, 0.0896], ["Se", "6c", 0, 0, 0.1888], ["Se", "6c", 0, 0, 0.3633]], "relaxed_in": "r²SCAN+rVV10", "starting_structure": "a calculated one, made by putting other elements into a structure from the Materials Project or the Crystallography Open Database and relaxing it with the learned potential PET-OMat"}, "ground_state": {"method": "r²SCAN+rVV10", "program": "dft", "energy_above_hull_meV_per_atom": 32, "magnetic_order": "none"}, "notes_on_the_results": {"notes": ["The zone's boundary is listed only where a wave doubles the cell. The softest mode there has 40% of its kinetic energy on Bi, 37% on Se and 23% on Sr, and moves the atoms mostly perpendicular to c.", "The spectrum has no gap wider than 6 cm⁻¹.", "The displacements are rough, since they rest on long waves that slide layers, chains or molecules past one another."]}, "run_times": {"this_property": ["r²SCAN+rVV10 single point (11 atoms, 200 k-points): 17 s on 4 vCPUs (AMD EPYC).", "r²SCAN+rVV10 single point, 42 runs: from 20 s (11 atoms, 200 k-points) to 84 s (22 atoms, 100 k-points) on 16 vCPUs, summing to 35 min.", "r²SCAN DFPT permittivity and Born charges with their ground state (11 atoms, 100 k-points, further k-points of its own for the field's response): 2.0 min on 4 vCPUs (AMD EPYC).", "phonopy, phonon spectrum and thermal properties from given force constants (11 atoms): 3 s on 4 vCPUs (AMD EPYC).", "phonopy, phonon density of states from given force constants (11 atoms): 3 s on 4 vCPUs (AMD EPYC).", "phonopy, phonon dispersion from given force constants (11 atoms): 2 s on 4 vCPUs (AMD EPYC).", "Together these used 9.6 vCPU-hours."]}}